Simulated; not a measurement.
{"material": "amorphous SiO₂/largely crystalline HfO₂ with an oxide layer of 75% Lu and 25% Gd", "family": "dipole layers between amorphous silica and largely crystalline hafnia", "design": {"dopant": "Lu", "codopant": "Gd", "share": 25}, "added_cations_1e14_per_cm2": {"Gd": 1.81, "Lu": 5.44}, "method": "Learned potentials made this structure. NEP89 quenched the two films, and PET-MAD relaxed them, and then, with every mass set to 25 u, melted the middle of the stack at 5000 K, held it at 3200 K for 4.5 ps, cooled it to 1400 K in 9 ps and then to 100 K, and relaxed it. r²SCAN in VASP at 420 eV (PAW, Γ point, dipole correction) then relaxed it for up to 12 steps, towards 0.12 eV/Å. Atoms tagged 0 stayed where the potentials put them, and those tagged 2 moved as one body. A threshold shift is the vacuum step of a blank, which is the same stack with a layer of HfO₂, less this stack's. The learned potential is poor for open 4f shells, so it melted Y in place of Gd, and only the DFT relaxation tells the two apart. There Gd is trivalent, with its 4f electrons held in the core, so their levels are left out of the gap. Our DFT code has no PAW file of Eu, Gd or Yb with 4f in the core, so VASP calculated these cells. The undoped ones are our DFT code's.", "check_against_measurements": "This method missed its check: for six elements, differences between mean shifts were 0.32 V off, where 0.25 was allowed and predicting no change gives 0.44. That supports a large change's direction, and not its size. The other quantities are unchecked. Measured with Gd alone, in other stacks: about −0.35 V from a cap of unknown dose, though +0.11 V without the gate's silicon overlayer (Caraveo-Frescas et al., Applied Physics Letters, 2012). No measured shift was compared for Lu.", "limits": "There is no silicon channel, gate metal or fixed charge, and the layer was put at the interface by hand. The potentials have no explicit long-range electrostatics. PET-MAD's energies favour large dipoles more than r²SCAN's do, so it probably exaggerates differences between layers. The slab's free faces can set its gap. The melt's height is fixed by an assumed volume for each oxide, which the added thickness mostly repeats.", "note": "This is one small glass. Its step scatters from glass to glass by 0.6 to 1.2 V, depending on the layer, so only the mean of many is a prediction. A state's shares are of its weight inside VASP's PAW spheres, and another division would give other shares.", "zero_of_the_shifts": "The blank only adds HfO₂ to HfO₂, which should shift nothing, yet its vacuum step lies 0.26 ± 0.05 V from that of the stack with no layer, for an unknown cause. So the zero of these shifts is unsure by about that much, and those from the blank were mostly more negative than the measured ones.", "threshold_shift_of_all_cells_V": {"mean": -0.373, "standard_error": 0.072, "cells": 128, "mean_from_the_stack_with_no_layer": -0.108}, "r2SCAN": {"vacuum_step_hafnia_less_silica_eV": -1.249, "slab_gap_eV": 4.319, "highest_filled_state_shares": {"Si": 0.0, "O": 0.9, "Hf": 0.04, "Lu": 0.05, "Gd": 0.0}, "lowest_empty_state_shares": {"Si": 0.0, "O": 0.14, "Hf": 0.86, "Lu": 0.0, "Gd": 0.0}, "threshold_shift_V": -0.169, "largest_force_left_eV_per_angstrom": 0.088, "dopants": {"Gd": {"effective_coordination_number": 5.63, "oxygen_bond_angstrom": 2.329, "share_of_its_oxygens_on_Si": 0.42, "share_of_its_oxygens_on_Hf": 0.58}, "Lu": {"effective_coordination_number": 5.55, "oxygen_bond_angstrom": 2.213, "share_of_its_oxygens_on_Si": 0.41, "share_of_its_oxygens_on_Hf": 0.66}}, "Si_O_Si_bridges": 43, "oxygens_on_one_Si": 10, "O_O_bonds": 0}, "structure_from_the_learned_potentials": {"cell_angstrom": [10.5, 10.5, 29.0], "elements": "Si O O Si Si Si Si O O Si Si O Si O O O O O O Si O O Si O O O O Si O Si O Si O O O O O O Si O O O Si O Si O Si Si O Si O Si Si O O Si O O O O O O O Si O Si O O O O O O O O O Hf Hf Hf O O O Hf O Hf O Hf O Hf Hf Hf O O O Hf O O Hf Hf O O Hf Hf O O O Hf O O Hf O O Hf O O O O O Hf Hf O O Hf O O Hf O O Hf Hf O O O O O O O O O O O Hf O O O O O O Lu Lu Lu O Gd Lu O O O Lu O Lu O O O Gd O", "tags": "00011000001101010111011001100101111101110100111110001101111001001010101012121222221222212211211211212121112211121121212211221222211121121121112211111111111111111111", "positions_angstrom": [[0.76, 0.581, 6.001], [4.452, 4.374, 8.167], [8.65, 3.185, 6.89], [3.066, 3.369, 13.6], [9.594, 9.996, 13.238], [4.683, 7.5, 6.701], [5.706, 1.906, 6.094], [0.191, 9.733, 6.708], [2.17, 0.05, 5.349], [8.631, 1.666, 6.301], [7.026, 6.855, 10.97], [6.271, 5.541, 11.652], [9.533, 9.768, 7.85], [7.929, 6.864, 14.358], [4.379, 6.017, 6.088], [10.44, 4.044, 11.661], [1.183, 1.844, 6.926], [3.909, 9.629, 11.612], [10.311, 5.929, 13.495], [9.535, 3.465, 10.448], [5.341, 3.475, 5.829], [5.561, 10.118, 9.592], [6.773, 3.949, 11.914], [3.704, 10.429, 7.604], [3.813, 7.754, 8.056], [6.092, 0.144, 12.329], [0.44, 0.121, 13.978], [9.352, 4.511, 7.494], [2.787, 3.875, 6.19], [0.054, 4.288, 13.263], [4.206, 8.718, 5.71], [9.066, 6.984, 13.216], [10.178, 9.995, 9.324], [6.991, 3.933, 13.507], [8.018, 3.591, 10.986], [3.807, 7.141, 10.792], [7.197, 1.58, 5.551], [6.254, 8.225, 11.361], [3.13, 4.476, 9.132], [8.474, 6.794, 11.707], [8.646, 0.603, 7.544], [3.603, 4.156, 10.613], [1.56, 3.396, 7.138], [2.054, 3.38, 8.683], [2.993, 7.299, 9.353], [2.966, 2.145, 14.616], [2.866, 8.36, 11.445], [4.156, 2.676, 10.974], [2.196, 8.265, 12.881], [7.62, 7.162, 7.849], [9.89, 1.242, 5.308], [4.726, 0.668, 8.634], [5.535, 9.693, 11.191], [7.726, 1.37, 19.51], [8.622, 8.436, 7.846], [10.425, 0.454, 10.63], [7.163, 6.772, 9.366], [4.003, 1.618, 9.771], [3.236, 2.308, 12.273], [9.582, 4.357, 9.09], [0.354, 4.46, 6.859], [1.337, 0.346, 11.376], [4.675, 0.869, 5.374], [4.265, 4.461, 6.543], [10.005, 1.96, 10.133], [3.661, 10.243, 5.979], [2.346, 5.876, 8.991], [8.454, 5.859, 7.265], [1.992, 8.411, 10.018], [5.608, 1.663, 7.711], [5.664, 2.883, 11.449], [6.298, 7.531, 6.962], [4.242, 7.094, 14.789], [6.528, 1.539, 23.69], [1.364, 5.384, 16.216], [5.09, 1.538, 22.164], [6.945, 1.021, 17.65], [10.345, 5.033, 22.16], [6.202, 10.287, 21.877], [8.972, 5.032, 23.628], [3.676, 6.793, 21.684], [10.34, 1.537, 22.161], [10.032, 5.047, 19.996], [5.087, 8.539, 22.17], [3.674, 10.291, 21.682], [7.675, 10.286, 23.262], [8.934, 3.278, 21.676], [3.713, 7.026, 19.442], [7.678, 6.786, 23.262], [7.678, 3.283, 23.26], [1.403, 1.154, 16.396], [7.273, 3.216, 17.835], [3.716, 8.543, 23.642], [0.749, 5.092, 18.007], [4.649, 3.439, 17.694], [8.928, 6.788, 21.677], [4.088, 10.311, 19.487], [9.13, 10.31, 19.537], [1.276, 8.538, 23.689], [7.46, 4.904, 19.706], [2.425, 6.788, 23.266], [8.64, 3.26, 19.474], [6.211, 3.286, 21.869], [10.168, 1.597, 20.045], [6.295, 8.771, 15.732], [3.807, 3.181, 19.445], [0.961, 3.285, 21.869], [6.533, 5.034, 23.69], [10.209, 0.227, 15.938], [9.827, 8.425, 19.995], [4.636, 6.852, 17.689], [2.427, 3.285, 23.263], [2.966, 1.353, 18.64], [2.722, 8.961, 18.838], [0.954, 6.787, 21.876], [4.964, 8.535, 20.079], [0.952, 10.289, 21.876], [8.746, 6.588, 19.574], [2.423, 10.289, 23.266], [8.968, 8.538, 23.632], [9.925, 6.762, 17.88], [4.338, 8.415, 16.224], [3.718, 1.538, 23.638], [3.683, 3.284, 21.68], [6.119, 5.035, 18.032], [6.203, 6.788, 21.878], [1.281, 5.035, 23.689], [10.339, 8.538, 22.162], [5.094, 5.035, 22.165], [10.065, 8.764, 16.243], [7.309, 6.821, 18.164], [7.905, 9.726, 18.036], [8.924, 10.288, 21.675], [4.669, 5.119, 19.834], [4.974, 1.584, 20.1], [6.528, 8.537, 23.692], [1.832, 6.633, 18.869], [4.031, 10.169, 15.046], [1.275, 1.541, 23.69], [8.726, 1.369, 16.613], [0.96, 8.308, 17.82], [6.599, 5.082, 16.068], [3.722, 5.036, 23.634], [8.968, 1.532, 23.635], [9.692, 3.424, 14.269], [9.814, 8.399, 13.233], [8.488, 10.37, 14.37], [0.951, 1.869, 18.341], [2.469, 0.26, 13.211], [8.077, 7.89, 16.483], [9.288, 0.049, 11.767], [2.073, 6.574, 14.591], [3.763, 1.438, 16.429], [1.978, 3.747, 18.92], [2.232, 8.164, 16.266], [6.166, 1.611, 15.765], [5.848, 5.744, 14.214], [0.189, 10.254, 18.208], [6.265, 10.46, 14.407], [4.166, 4.483, 13.825], [5.086, 10.475, 17.721], [9.964, 3.474, 17.927], [7.878, 3.271, 15.52], [1.683, 4.257, 13.517]]}, "structure_after_r2SCAN": {"cell_angstrom": [10.5, 10.5, 29.0], "elements": "Si O O Si Si Si Si O O Si Si O Si O O O O O O Si O O Si O O O O Si O Si O Si O O O O O O Si O O O Si O Si O Si Si O Si O Si Si O O Si O O O O O O O Si O Si O O O O O O O O O Hf Hf Hf O O O Hf O Hf O Hf O Hf Hf Hf O O O Hf O O Hf Hf O O Hf Hf O O O Hf O O Hf O O Hf O O O O O Hf Hf O O Hf O O Hf O O Hf Hf O O O O O O O O O O O Hf O O O O O O Lu Lu Lu O Gd Lu O O O Lu O Lu O O O Gd O", "tags": "00011000001101010111011001100101111101110100111110001101111001001010101012121222221222212211211211212121112211121121212211221222211121121121112211111111111111111111", "positions_angstrom": [[0.76, 0.581, 6.001], [4.452, 4.374, 8.167], [8.65, 3.185, 6.89], [3.064, 3.429, 13.518], [9.552, 10.025, 13.111], [4.683, 7.5, 6.701], [5.706, 1.906, 6.094], [0.191, 9.733, 6.708], [2.17, 0.05, 5.349], [8.631, 1.666, 6.301], [7.004, 6.826, 10.92], [6.265, 5.508, 11.599], [9.533, 9.768, 7.85], [7.914, 6.886, 14.218], [4.379, 6.017, 6.088], [10.469, 4.036, 11.598], [1.183, 1.844, 6.926], [3.941, 9.666, 11.565], [10.311, 5.959, 13.379], [9.554, 3.44, 10.412], [5.341, 3.475, 5.829], [5.58, 10.097, 9.539], [6.777, 3.914, 11.858], [3.704, 10.429, 7.604], [3.813, 7.754, 8.056], [6.173, 0.142, 12.226], [0.401, 0.125, 13.851], [9.352, 4.511, 7.494], [2.787, 3.875, 6.19], [0.057, 4.319, 13.187], [4.206, 8.718, 5.71], [9.066, 6.996, 13.088], [10.206, 9.975, 9.3], [6.95, 3.918, 13.454], [8.044, 3.523, 10.978], [3.764, 7.165, 10.796], [7.197, 1.58, 5.551], [6.239, 8.192, 11.326], [3.122, 4.488, 9.124], [8.475, 6.742, 11.592], [8.646, 0.603, 7.544], [3.599, 4.169, 10.602], [1.56, 3.396, 7.138], [2.054, 3.38, 8.683], [2.976, 7.307, 9.34], [2.975, 2.244, 14.569], [2.851, 8.441, 11.391], [4.147, 2.678, 10.932], [2.173, 8.38, 12.827], [7.62, 7.162, 7.849], [9.89, 1.242, 5.308], [4.726, 0.668, 8.634], [5.56, 9.678, 11.135], [7.678, 1.375, 19.316], [8.622, 8.436, 7.846], [10.463, 0.475, 10.563], [7.111, 6.738, 9.324], [3.984, 1.606, 9.749], [3.238, 2.325, 12.236], [9.582, 4.357, 9.09], [0.354, 4.46, 6.859], [1.368, 0.351, 11.322], [4.675, 0.869, 5.374], [4.265, 4.461, 6.543], [10.073, 1.971, 10.032], [3.661, 10.243, 5.979], [2.331, 5.885, 8.977], [8.454, 5.859, 7.265], [1.996, 8.462, 9.957], [5.608, 1.663, 7.711], [5.666, 2.867, 11.366], [6.298, 7.531, 6.962], [4.319, 7.168, 14.63], [6.406, 1.584, 23.434], [1.329, 5.448, 16.058], [4.968, 1.582, 21.909], [6.868, 0.999, 17.506], [10.224, 5.078, 21.904], [6.08, 10.331, 21.622], [8.851, 5.077, 23.373], [3.555, 6.838, 21.429], [10.218, 1.582, 21.906], [9.939, 5.079, 19.765], [4.966, 8.584, 21.914], [3.553, 10.336, 21.426], [7.554, 10.331, 23.007], [8.813, 3.322, 21.421], [3.603, 7.075, 19.23], [7.556, 6.83, 23.007], [7.557, 3.327, 23.005], [1.322, 1.17, 16.18], [7.13, 3.212, 17.709], [3.595, 8.588, 23.386], [0.65, 5.128, 17.81], [4.54, 3.467, 17.479], [8.806, 6.832, 21.422], [3.949, 10.346, 19.282], [9.092, 10.337, 19.3], [1.154, 8.583, 23.434], [7.39, 4.948, 19.478], [2.304, 6.832, 23.011], [8.546, 3.285, 19.249], [6.089, 3.331, 21.613], [10.1, 1.647, 19.79], [6.294, 8.823, 15.587], [3.689, 3.221, 19.218], [0.84, 3.33, 21.614], [6.412, 5.078, 23.434], [10.137, 0.227, 15.786], [9.756, 8.458, 19.768], [4.564, 6.896, 17.513], [2.305, 3.33, 23.008], [2.863, 1.397, 18.414], [2.6, 8.983, 18.672], [0.833, 6.832, 21.621], [4.845, 8.588, 19.851], [0.831, 10.333, 21.62], [8.667, 6.628, 19.344], [2.301, 10.333, 23.01], [8.847, 8.582, 23.377], [9.828, 6.789, 17.655], [4.343, 8.482, 16.065], [3.596, 1.583, 23.383], [3.562, 3.329, 21.425], [6.033, 5.09, 17.871], [6.081, 6.833, 21.623], [1.16, 5.08, 23.434], [10.218, 8.583, 21.906], [4.973, 5.08, 21.91], [10.032, 8.755, 16.034], [7.214, 6.884, 17.985], [7.85, 9.714, 17.848], [8.803, 10.333, 21.42], [4.568, 5.15, 19.615], [4.868, 1.62, 19.853], [6.407, 8.581, 23.437], [1.74, 6.657, 18.652], [4.027, 10.222, 14.882], [1.154, 1.586, 23.435], [8.668, 1.356, 16.517], [0.915, 8.312, 17.584], [6.572, 5.152, 15.943], [3.6, 5.081, 23.379], [8.847, 1.577, 23.38], [9.707, 3.444, 14.19], [9.757, 8.434, 13.04], [8.445, 10.4, 14.25], [0.856, 1.917, 18.076], [2.432, 0.286, 13.184], [8.046, 7.894, 16.315], [9.277, 0.132, 11.661], [2.161, 6.569, 14.407], [3.777, 1.51, 16.301], [1.865, 3.765, 18.685], [2.252, 8.199, 16.097], [6.11, 1.612, 15.654], [5.86, 5.772, 14.089], [0.142, 10.267, 17.977], [6.24, 10.487, 14.284], [4.125, 4.596, 13.713], [4.991, 10.455, 17.544], [9.835, 3.533, 17.663], [7.893, 3.305, 15.463], [1.68, 4.296, 13.423]]}, "run_times": ["melt and quench of 2 cells with the learned potential PET-MAD, 64 runs (164 atoms): 4,223 to 5,994 s each on 4 vCPUs (AMD EPYC).", "r²SCAN relaxation in VASP, 128 runs (164 atoms): 2,207 to 19,687 s each on 16 vCPUs (AMD EPYC, Intel Xeon).", "HSE06 single point in VASP, 4 runs (164 atoms): 1,446 to 2,193 s each on 16 vCPUs (AMD EPYC)."]}